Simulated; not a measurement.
{"series": "Guests making the same hops into vacancies of amorphous Ni₆₀Nb₄₀, in which only the guest changes", "guest": "W", "host": "amorphous Ni₆₀Nb₄₀", "what": "One W atom on a site of Nb or Ni, hopping into a vacancy of that site's element beside it. A real glass needn't diffuse by vacancies, which can close up, above all when it's warm.", "method": "Plane-wave PAW DFT in our DFT code, in neutral cells at the host's own lattice, with a Gaussian smearing of 0.1 eV and no vibrational terms. r²SCAN relaxed the atoms to about 0.025 eV/Å, and ran climbing-image elastic bands to 0.06, at the one k-point (¼, ¼, ¼) and without the program's default test that a top has only one unstable direction. Its energies are single points with a search for lower electronic states, on a shifted 2×2×2 mesh, with a smooth cutoff centred on 510 eV, and are extrapolated to no smearing. PBEsol and RPBE have the same structures, scaled to the host's volume in that functional, with no relaxation or search of their own, so a very low barrier can come out negative. They start from r²SCAN's state, or for a foreign guest from V to Ni afresh, with a moment on it.", "search": "The learned potential PET-MAD-S 1.6 tried 96 random vacancies, each with up to three of its nearest like atoms. 64 stayed open at both ends of a hop with a barrier, and each took its easiest such hop. r²SCAN ran 12 of them for the host's own atom, and these are among those that it confirmed. So they aren't a fair sample of all its sites, and probably favour that atom over a guest. A guest starts from that atom's band. The potential also relaxed three bowed paths for it, and r²SCAN ran the lowest that went another way, if that was about as low. Other neighbours' hops, and the vacancy's way back round the guest, weren't tried.", "definitions": "The substitution energy is that of exchanging a host atom for the guest, with both elements as reservoirs. It and the binding count from any lower state to which the host relaxed once its atom was put back (host_settled_by_eV). A vacancy's formation energy is against its own element too. The binding is positive where the guest makes the vacancy cheaper to form. The barrier is the path's top over its start. The activation over the host's own atom is the guest's barrier, less that atom's on the same hop and less the binding. An element's reference is its crystal, relaxed in each functional: body-centred cubic W; body-centred cubic Nb; face-centred cubic Ni (μB an atom: 0.7 in r²SCAN, 0.6 in PBEsol, 0.7 in RPBE). A rate is (kT/h) exp(−barrier/kT), with that prefactor assumed, for a guest that is already at the start. It ignores the hop back, and so is no rate of diffusion. Neighbours lie within 0.45 Å of the sum of the two covalent radii. Charges and volumes are Bader's, and are null where the program warned of unstable basins at or beside the guest, and for Be, whose charges proved erratic. Moments are Hirshfeld's, and in a host that is otherwise no magnet a small one on the cell alone may be an artefact. atoms_near lists those within 3.6 Å of the guest, by their x, y and z from it in Å. band is at the one k-point, and gives each image's distance of the guest from its start in Å, and its energy in eV. Of the other bands, an unfinished one was usually stopped as too high, so its top is no saddle, and one to no well ends under 0.05 eV below its top. band's_warnings are the program's own codes. estimated_change_at_a_relaxed_volume_eV comes from the pressures and the bulk modulus, and isn't included in any value.", "lab_check": "This missed its check. In 14 cases in glasses of metals alone, changes between guests in the main method's mean activation over the host's own atom were set against those in measured activation energies of diffusion (Hahn et al., 1987; Dörner and Mehrer, 1991; Sharma et al., 1994; Faupel et al., 2003). They were off by a mean of 0.28 eV, or 99% of their measured size, and 3 of the 6 over 0.3 eV had the right sign. No barrier, binding, substitution energy or vacancy's energy was checked by itself.", "known_errors": "Sites differ, and one guest's barriers in one host scatter by a median 60% of their mean. A missed path leaves a barrier too high. Twice as many bowed paths from another seed moved 48 barriers by a mean of 0.000 eV (0.0% of their mean size). Going from the one k-point to the mesh moved 1309 barriers of voids and vacancies by a mean of 0.05 eV (5% of their mean size), and a 3×3×3 mesh then moved 16 voids' barriers by a mean of 0.02 eV (1% of their mean size). VASP's r²SCAN, on the same structures, differed from 23 barriers by a mean of 0.005 eV (0.5% of their mean size). The test of a top's order left 13 voids' barriers unchanged, 12 of them in metallic glasses. Three more, in trial cells of nitrides, gave no comparison, as the repeat found a lower start. No larger cell was tried.", "the_host": {"cells": "3 periodic cells with no surface, chosen from four or five for a low energy and no strong Bragg peak, though so small a cell can be partly ordered or demixed. Learned potentials quenched them from the melt (NEP89, under 1 GPa, at about 1, 2 and 6 K/ps). The learned PET-MAD-S 1.6 annealed each briefly and kept whichever of 580 or more local disturbances, swaps of unlike atoms among them, lowered it, and r²SCAN relaxed it to about zero stress. Such a glass can still settle further, and a deposited film can be more porous, less pure or crystalline.", "atoms_in_a_cell": {"Nb": 40, "Ni": 60}, "in_r²SCAN_without_spin": {"density_g_cm3": 8.9, "one_cell's_rough_bulk_modulus_GPa": 210, "states_at_the_Fermi_level_per_eV_and_atom": 0.9, "mean_Bader_charges_e": {"Nb": 0.94, "Ni": -0.62}}}, "over_the_hops": {"on_Nb_sites": {"substitution_energy_eV": {"count": 2, "mean": {"r²SCAN": 0.67, "PBEsol": 0.59, "RPBE": 0.63}, "r²SCAN's_range": [0.52, 0.81], "r²SCAN's_standard_error": 0.14, "methods'_agreement_beyond_0.05_eV": {"on_each_member's_sign": {"agree": 2, "disagree": 0}, "on_each_pair's_order": {"agree": 1, "disagree": 0}}}, "binding_to_the_vacancy_eV": {"count": 2, "mean": {"r²SCAN": -0.13, "PBEsol": -0.13, "RPBE": -0.12}, "r²SCAN's_range": [-0.18, -0.09], "r²SCAN's_standard_error": 0.04, "methods'_agreement_beyond_0.05_eV": {"on_each_member's_sign": {"agree": 2, "disagree": 0}, "on_each_pair's_order": {"agree": 1, "disagree": 0}}}, "barrier_eV": {"count": 2, "mean": {"r²SCAN": 1.27, "PBEsol": 1.29, "RPBE": 1.26}, "r²SCAN's_range": [1.04, 1.51], "r²SCAN's_standard_error": 0.24, "methods'_agreement_beyond_0.05_eV": {"on_each_member's_sign": {"agree": 2, "disagree": 0}, "on_each_pair's_order": {"agree": 1, "disagree": 0}}}, "activation_over_the_host's_own_atom_eV": {"count": 2, "mean": {"r²SCAN": 0.61, "PBEsol": 0.55, "RPBE": 0.53}, "r²SCAN's_range": [0.35, 0.86], "r²SCAN's_standard_error": 0.25, "methods'_agreement_beyond_0.05_eV": {"on_each_member's_sign": {"agree": 2, "disagree": 0}, "on_each_pair's_order": {"agree": 1, "disagree": 0}}}}, "on_Ni_sites": {"substitution_energy_eV": {"count": 2, "mean": {"r²SCAN": 1.34, "PBEsol": 1.32, "RPBE": 1.27}, "r²SCAN's_range": [1.34, 1.35], "r²SCAN's_standard_error": 0.01, "methods'_agreement_beyond_0.05_eV": {"on_each_member's_sign": {"agree": 2, "disagree": 0}, "on_each_pair's_order": {"agree": 0, "disagree": 0, "too_close_to_tell": 1}}}, "binding_to_the_vacancy_eV": {"count": 1, "mean": {"r²SCAN": -0.18, "PBEsol": -0.17, "RPBE": -0.07}, "methods'_agreement_beyond_0.05_eV": {"on_each_member's_sign": {"agree": 1, "disagree": 0}}}, "barrier_eV": {"count": 1, "mean": {"r²SCAN": 0.12, "PBEsol": 0.06, "RPBE": 0.1}, "methods'_agreement_beyond_0.05_eV": {"on_each_member's_sign": {"agree": 1, "disagree": 0}}}, "activation_over_the_host's_own_atom_eV": {"count": 1, "mean": {"r²SCAN": -0.01, "PBEsol": -0.03, "RPBE": -0.01}, "methods'_agreement_beyond_0.05_eV": {"on_each_member's_sign": {"agree": 0, "disagree": 0, "too_close_to_tell": 1}}}}}, "hops": [{"hop": 1, "cell": 1, "between_sites_of": "Nb", "barrier_eV": {"r²SCAN": 1.51, "PBEsol": 1.51, "RPBE": 1.53}, "end_over_start_eV": {"r²SCAN": -0.28, "PBEsol": -0.25, "RPBE": -0.09}, "substitution_energy_eV": {"r²SCAN": 0.52, "PBEsol": 0.46, "RPBE": 0.5}, "binding_to_the_vacancy_eV": {"r²SCAN": -0.18, "PBEsol": -0.18, "RPBE": -0.16}, "activation_over_the_host's_own_atom_eV": {"r²SCAN": 0.86, "PBEsol": 0.79, "RPBE": 0.77}, "barrier_of_the_host's_own_atom_eV": {"r²SCAN": 0.83, "PBEsol": 0.89, "RPBE": 0.91}, "vacancy's_formation_energy_with_no_guest_eV": {"r²SCAN": 2.83, "PBEsol": 2.92, "RPBE": 2.54}, "log10_of_the_hop's_rate_per_s": {"100 °C": {"r²SCAN": -7.5, "PBEsol": -7.5, "RPBE": -7.7, "spread": 0.2}, "400 °C": {"r²SCAN": 1.8, "PBEsol": 1.9, "RPBE": 1.7, "spread": 0.2}}, "in_r²SCAN": {"with_no_vacancy": {"distance_from_the_site_Å": 0.1, "neighbours": {"Nb": {"count": 8, "shortest_Å": 2.77, "mean_Å": 2.96}, "Ni": {"count": 7, "shortest_Å": 2.73, "mean_Å": 2.88}}, "charge_e": -0.24, "volume_Å³": 18.9, "moment_μB": 0.0}, "at_the_start": {"neighbours": {"Nb": {"count": 7, "shortest_Å": 2.73, "mean_Å": 2.97}, "Ni": {"count": 8, "shortest_Å": 2.65, "mean_Å": 2.87}}, "charge_e": -0.07, "volume_Å³": 18.8, "moment_μB": 0.0, "atoms_near": "Ni 2.13 -0.58 1.47; Nb 0.48 0.87 -2.54; Nb -0.22 -2.07 1.78; Ni -1.86 1.62 -1.21; Ni 1.42 -2.39 -0.12; Ni -1.60 -0.61 -2.26; Ni 2.27 1.62 -0.64; Nb -2.83 -0.48 0.07; Ni 0.54 -1.72 -2.24; Nb -1.68 2.01 1.40; Nb 1.51 2.00 1.69; Ni 0.37 0.30 3.01; Nb -1.23 -2.76 -0.80; Ni -1.85 -0.27 2.56; Nb -0.10 3.30 -0.27"}, "at_the_top": {"neighbours": {"Nb": {"count": 7, "shortest_Å": 2.69, "mean_Å": 3.3}, "Ni": {"count": 6, "shortest_Å": 2.45, "mean_Å": 2.75}}, "charge_e": 0.18, "volume_Å³": 20.5, "moment_μB": 0.0, "atoms_near": "Ni 0.83 -0.76 2.18; Ni 1.19 2.13 -0.42; Ni 0.15 -2.51 0.41; Ni -0.74 -1.71 -1.81; Nb -0.99 1.00 -2.29; Nb 0.26 1.89 2.12; Ni 2.48 -1.76 0.73; Ni 1.49 -2.45 -1.58; Nb -1.52 -1.94 2.26; Ni 1.61 1.32 -2.72; Nb -1.42 3.14 0.14; Nb 3.14 0.63 1.34"}, "moving_most_across_the_top": "the guest", "at_the_end": {"neighbours": {"Nb": {"count": 4, "shortest_Å": 2.78, "mean_Å": 3.01}, "Ni": {"count": 10, "shortest_Å": 2.5, "mean_Å": 2.74}}, "charge_e": 0.31, "volume_Å³": 17.7, "moment_μB": 0.0}, "jump_Å": 2.84, "neighbours_left_behind": 9, "other_atoms_that_moved_over_1_Å": [], "band": [[0.0, 0.0], [0.1, 0.07], [0.3, 0.24], [0.6, 0.71], [1.4, 1.39], [2.0, 0.79], [2.5, 0.11], [2.6, -0.06], [2.8, -0.21], [2.8, -0.31]], "moved_with_spin": false, "rise_in_the_cell's_pressure_from_start_to_top_GPa": 0.2, "estimated_change_at_a_relaxed_volume_eV": {"barrier": 0.01}}}, {"hop": 2, "cell": 1, "between_sites_of": "Nb", "barrier_eV": {"r²SCAN": 1.04, "PBEsol": 1.07, "RPBE": 0.99}, "end_over_start_eV": {"r²SCAN": -0.12, "PBEsol": -0.07, "RPBE": -0.13}, "substitution_energy_eV": {"r²SCAN": 0.81, "PBEsol": 0.73, "RPBE": 0.77}, "binding_to_the_vacancy_eV": {"r²SCAN": -0.09, "PBEsol": -0.08, "RPBE": -0.07}, "activation_over_the_host's_own_atom_eV": {"r²SCAN": 0.35, "PBEsol": 0.31, "RPBE": 0.29}, "barrier_of_the_host's_own_atom_eV": {"r²SCAN": 0.77, "PBEsol": 0.83, "RPBE": 0.78}, "vacancy's_formation_energy_with_no_guest_eV": {"r²SCAN": 2.2, "PBEsol": 2.27, "RPBE": 2.02}, "log10_of_the_hop's_rate_per_s": {"100 °C": {"r²SCAN": -1.1, "PBEsol": -1.5, "RPBE": -0.5, "spread": 1.0}, "400 °C": {"r²SCAN": 5.4, "PBEsol": 5.2, "RPBE": 5.7, "spread": 0.5}}, "in_r²SCAN": {"with_no_vacancy": {"distance_from_the_site_Å": 0.0, "neighbours": {"Nb": {"count": 5, "shortest_Å": 2.66, "mean_Å": 2.97}, "Ni": {"count": 11, "shortest_Å": 2.47, "mean_Å": 2.81}}, "charge_e": 0.29, "volume_Å³": 16.5, "moment_μB": 0.0}, "at_the_start": {"neighbours": {"Nb": {"count": 4, "shortest_Å": 2.63, "mean_Å": 3.01}, "Ni": {"count": 11, "shortest_Å": 2.47, "mean_Å": 2.75}}, "charge_e": 0.44, "volume_Å³": 16.2, "moment_μB": 0.0, "atoms_near": "Ni 0.30 -2.03 -1.38; Ni 1.72 0.19 -1.82; Ni 1.55 -0.31 2.09; Ni -0.78 -0.51 2.45; Nb -2.58 0.04 0.50; Ni -1.26 -2.19 0.82; Ni -1.34 2.41 -0.18; Ni 1.09 2.55 -0.02; Ni 2.19 -1.77 -0.08; Nb -0.35 2.04 2.07; Ni -2.02 -1.48 -1.52; Ni -0.34 -0.18 -2.91; Nb 3.02 0.60 0.35; Ni -2.17 1.04 -2.00; Nb 0.31 2.34 -2.42"}, "at_the_top": {"neighbours": {"Nb": {"count": 4, "shortest_Å": 2.82, "mean_Å": 3.16}, "Ni": {"count": 9, "shortest_Å": 2.38, "mean_Å": 2.67}}, "charge_e": 0.48, "volume_Å³": 17.3, "moment_μB": 0.0, "atoms_near": "Ni 0.19 -0.94 -2.18; Ni 2.12 -0.81 -0.80; Ni -0.83 0.09 2.26; Ni -1.97 -1.42 0.67; Ni 1.44 1.04 1.81; Ni 0.10 -2.29 1.49; Nb -2.60 1.09 0.09; Ni -2.14 -0.37 -1.92; Ni 1.39 1.21 -2.29; Nb -0.37 2.77 1.33; Ni 0.80 -3.04 -0.74; Nb 2.78 1.66 -0.23; Nb -1.57 -2.83 -1.28"}, "moving_most_across_the_top": "the guest", "at_the_end": {"neighbours": {"Nb": {"count": 5, "shortest_Å": 2.83, "mean_Å": 3.19}, "Ni": {"count": 9, "shortest_Å": 2.42, "mean_Å": 2.61}}, "charge_e": 0.45, "volume_Å³": 16.0, "moment_μB": 0.0}, "jump_Å": 2.8, "neighbours_left_behind": 9, "other_atoms_that_moved_over_1_Å": [], "band": [[0.0, 0.0], [0.1, 0.35], [0.1, 0.12], [1.2, 1.05], [1.9, 0.87], [2.6, 0.26], [2.8, -0.15]], "moved_with_spin": false, "rise_in_the_cell's_pressure_from_start_to_top_GPa": 0.51, "estimated_change_at_a_relaxed_volume_eV": {"barrier": 0.04}}}, {"hop": 3, "cell": 2, "between_sites_of": "Ni", "no_barrier": "The guest hardly rests at its start, as its path rises by under 0.05 eV, on the band or in the single points.", "no_binding": "The pair falls from its start with hardly any barrier, so that is no resting place.", "substitution_energy_eV": {"r²SCAN": 1.35, "PBEsol": 1.34, "RPBE": 1.24}, "barrier_of_the_host's_own_atom_eV": {"r²SCAN": 0.36, "PBEsol": 0.36, "RPBE": 0.3}, "vacancy's_formation_energy_with_no_guest_eV": {"r²SCAN": 2.02, "PBEsol": 2.16, "RPBE": 1.91}, "in_r²SCAN": {"with_no_vacancy": {"distance_from_the_site_Å": 0.1, "neighbours": {"Nb": {"count": 6, "shortest_Å": 2.54, "mean_Å": 2.84}, "Ni": {"count": 6, "shortest_Å": 2.45, "mean_Å": 2.62}}, "charge_e": -0.21, "volume_Å³": 17.2, "moment_μB": 0.0}, "at_the_start": {"neighbours": {"Nb": {"count": 6, "shortest_Å": 2.59, "mean_Å": 2.84}, "Ni": {"count": 5, "shortest_Å": 2.38, "mean_Å": 2.66}}, "charge_e": -0.27, "volume_Å³": 19.0, "moment_μB": 0.0, "atoms_near": "Ni 1.88 0.55 1.35; Ni -1.35 1.40 -1.68; Nb -2.33 0.76 0.84; Ni 2.35 0.43 -1.03; Nb -1.26 -2.27 -0.20; Ni 0.84 2.25 -1.20; Nb 0.55 -0.91 -2.49; Nb -0.29 -1.41 2.48; Nb 0.28 2.65 1.13; Ni -0.28 1.09 2.85; Nb -2.25 -0.70 -2.45"}}}, {"hop": 4, "cell": 3, "between_sites_of": "Ni", "barrier_eV": {"r²SCAN": 0.12, "PBEsol": 0.06, "RPBE": 0.1}, "end_over_start_eV": {"r²SCAN": -0.85, "PBEsol": -0.86, "RPBE": -0.71}, "substitution_energy_eV": {"r²SCAN": 1.34, "PBEsol": 1.3, "RPBE": 1.3}, "binding_to_the_vacancy_eV": {"r²SCAN": -0.18, "PBEsol": -0.17, "RPBE": -0.07}, "activation_over_the_host's_own_atom_eV": {"r²SCAN": -0.01, "PBEsol": -0.03, "RPBE": -0.01}, "barrier_of_the_host's_own_atom_eV": {"r²SCAN": 0.3, "PBEsol": 0.25, "RPBE": 0.17}, "vacancy's_formation_energy_with_no_guest_eV": {"r²SCAN": 1.45, "PBEsol": 1.59, "RPBE": 1.39}, "log10_of_the_hop's_rate_per_s": {"100 °C": {"r²SCAN": 11.3, "PBEsol": 12.1, "RPBE": 11.6, "spread": 0.8}, "400 °C": {"r²SCAN": 12.3, "PBEsol": 12.7, "RPBE": 12.4, "spread": 0.4}}, "in_r²SCAN": {"with_no_vacancy": {"distance_from_the_site_Å": 0.3, "neighbours": {"Nb": {"count": 8, "shortest_Å": 2.58, "mean_Å": 2.94}, "Ni": {"count": 5, "shortest_Å": 2.49, "mean_Å": 2.65}}, "charge_e": -0.22, "volume_Å³": 17.7, "moment_μB": 0.0}, "at_the_start": {"neighbours": {"Nb": {"count": 7, "shortest_Å": 2.61, "mean_Å": 2.83}, "Ni": {"count": 3, "shortest_Å": 2.38, "mean_Å": 2.58}}, "charge_e": -0.44, "volume_Å³": 19.3, "moment_μB": 0.0, "atoms_near": "Ni -0.63 -0.91 2.10; Nb 0.10 -2.06 -1.61; Nb -0.16 1.68 -2.00; Nb 0.23 1.66 2.03; Ni -2.16 0.06 -1.53; Ni 2.29 -0.81 -1.18; Nb 1.95 -0.95 1.75; Nb 2.38 1.51 -0.22; Nb -2.35 -1.68 0.27; Nb -0.08 -3.28 1.04; Ni 0.63 3.43 0.14; Ni -2.22 2.58 -0.82"}, "at_the_top": {"neighbours": {"Nb": {"count": 7, "shortest_Å": 2.53, "mean_Å": 2.92}, "Ni": {"count": 6, "shortest_Å": 2.37, "mean_Å": 2.84}}, "charge_e": -0.27, "volume_Å³": 19.0, "moment_μB": 0.0, "atoms_near": "Ni -0.15 -1.39 1.92; Ni -1.73 -0.39 -1.78; Nb 0.89 1.18 2.06; Nb 0.37 1.22 -2.26; Ni -1.73 2.06 -1.06; Nb -1.98 -2.13 0.12; Nb 0.49 -2.37 -1.62; Ni -1.10 2.37 1.38; Nb 2.80 1.09 -0.42; Nb 2.32 -1.39 1.48; Ni 1.06 2.94 -0.01; Ni 2.63 -1.13 -1.37; Ni -3.38 0.00 0.16; Nb -2.18 0.22 2.59"}, "moving_most_across_the_top": "the guest", "at_the_end": {"neighbours": {"Nb": {"count": 4, "shortest_Å": 2.59, "mean_Å": 2.74}, "Ni": {"count": 6, "shortest_Å": 2.43, "mean_Å": 2.55}}, "charge_e": 0.07, "volume_Å³": 17.1, "moment_μB": 0.0, "cell's_moment_μB": 2.7}, "jump_Å": 1.98, "neighbours_left_behind": 5, "other_atoms_that_moved_over_1_Å": [], "band": [[0.0, 0.0], [0.1, 0.05], [0.7, 0.14], [1.2, -0.35], [1.6, -0.8], [1.8, -0.91], [2.0, -0.9]], "moved_with_spin": false, "rise_in_the_cell's_pressure_from_start_to_top_GPa": -0.34, "estimated_change_at_a_relaxed_volume_eV": {"barrier": 0.0}}}], "run_times": ["r²SCAN relaxations and elastic bands in our DFT code, for a hop into a vacancy, 4 runs (99 atoms): 28 to 43 s each on one H200.", "searches for lower electronic states, and single points in r²SCAN, PBEsol and RPBE, in our DFT code, 7 runs (99 to 100 atoms): 40 to 126 s each on one H200.", "a search for paths on the learned potential PET-MAD-S 1.6, 4 runs (99 atoms): 548 to 703 s each on 4 vCPUs (AMD EPYC).", "r²SCAN relaxations and elastic bands in our DFT code, for a hop into a vacancy, 4 runs (99 atoms): 29 to 47 s each on one H100.", "searches for lower electronic states, and single points in r²SCAN, PBEsol and RPBE, in our DFT code, 8 runs (99 to 100 atoms): 42 to 152 s each on one H100.", "r²SCAN relaxations in our DFT code, of a guest on the host's site, 4 runs (100 atoms): 170 to 732 s each on 8 vCPUs (Intel Xeon).", "r²SCAN relaxation of an element's crystal in our DFT code, 3 runs (1 atoms): 7 to 9 s each on 8 vCPUs (AMD EPYC).", "PBEsol relaxation of an element's crystal in our DFT code, 3 runs (1 atoms): 7 s each on 8 vCPUs (AMD EPYC).", "RPBE relaxation of an element's crystal in our DFT code, 3 runs (1 atoms): 6 to 8 s each on 8 vCPUs (AMD EPYC)."]}